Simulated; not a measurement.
{"subject": "Diffusion of one Ag adatom on monolayer WSe₂ under 1.5% of biaxial tension", "series": ["Adatoms on monolayer WSe₂ under 1.5% of biaxial tension, in which the adatom changes", "Ag adatoms on monolayer WSe₂, under strain, in which the biaxial strain changes"], "substrate": "The cell has W₁₆Se₃₂ and one adatom, in 13.40 × 13.40 Å at 60°, and is 18.8 Å high. The sheet is free-standing, with no atom held, and its unstrained r²SCAN+rVV10 lattice constant is 3.299 Å. The clean slab was relaxed in each semilocal method, also from one random shake, which found nothing lower by over 0.02 eV.", "method": {"r²SCAN+rVV10": "Plane-wave PAW in the DFT code, with a cutoff of 450 eV (the middle of a smooth one), 2 × 2 k-points centred on Γ, Gaussian smearing of 0.01 eV extrapolated to zero, and a dipole correction. Spin is collinear, with a free moment. Each site and saddle is converged to 0.03 eV/Å on DFT's own forces, and each saddle's DFT curvature along its path is negative or nearly zero, unless a doubt says otherwise. Forces had an SCF tolerance of 1e-6 eV an atom, which is looser than the default. Each energy had the default, and the program's search for lower electronic states.", "rev-vdW-DF2": "Converged in the same way at its own lattice constant (+0.2%), with a cutoff of 420 eV. Its points began at r²SCAN+rVV10's, and it had no search of its own for other sites or paths.", "PBEsol": "Converged in the same way at its own lattice constant (-0.9%), with a cutoff of 420 eV. Its points began at r²SCAN+rVV10's, and it had no search of its own for other sites or paths.", "HSE06+D3(BJ)": "Single points on r²SCAN+rVV10's structures, at 420 eV, with the search for lower electronic states. D3 has its published weights, under which its coefficients can jump along a path, so the barriers are HSE06's without it. Only each route's highest saddle was repeated.", "search": "The learned potential PET-MAD-S v1.6.0 and then PET-OMat-S v1.0.0, corrected to this case's 15 r²SCAN+rVV10 points, proposed the structures. From 7 unlike places it found 2 sites and traced 2 paths between sites. Exchange with the surface's atoms isn't covered. Every energy here is DFT's, but which sites a saddle joins, and the stability of each point in other directions, rest on that corrected potential.", "left_out": "The energies have no zero-point or thermal part, and no spin–orbit coupling. The cell is neutral, and the surface has no defects but those named."}, "known_errors": ["Against 87 measured barriers on flat faces, mostly of metals, r²SCAN+rVV10's median error is 26% (0.08 eV), more often too high than too low, which misses our mark of 20%. Between cases that share an adatom or a substrate and differ by over 0.1 eV, it has the right order in 169 of 186 pairs, with a mean error of 47% of the mean difference. The measurements have errors too, and those of different laboratories sometimes differ severalfold. Only 9 of them aren't on metals (Ge(001), Si(001), TiO2(110), graphene), and there the median error is 31% (0.09 eV), or 26% in PBEsol.", "Against 26 measured adsorption energies of metal atoms, nearly all on metals, r²SCAN+rVV10's median error is 26% (0.53 eV; always guessing the measured median gives 15%), and it binds too strongly in 21. That misses our mark of 10%.", "A harder search from other starts, begun on another potential, was made for 10 random cases of this sort. It changed 1 of 8 barriers by over 0.03 eV (+0.03 eV), and 1 more had a value in only one of the searches. Rearranged structures are only met by chance, and it met one over 0.1 eV below the usual search's lowest in none of those cases. In one its lowest site was 0.4 eV (15%) higher.", "In 5 random cases on sheets, a wider cell changed barriers by a mean of 0.01 eV (2% of their mean size) and at most 0.02 eV, and adsorption energies by a mean of 0.03 eV (1% of their mean size) and at most 0.08 eV. In 1 case the larger cell gave no barrier."], "meanings": "An adsorption energy is from the clean slab and the free atom, and is negative where the atom binds. A barrier for hopping is the highest saddle on the lowest route that was found from the adatom's lowest site to a copy of it, less that site's energy. A structure counts as rearranged, and not as a site, if an atom of the slab has left its place, or if the adatom lies over 2 Å below where it would touch the slab from above (by covalent radii).", "energies_eV": {"barrier for hopping, in the easiest direction": {"r²SCAN+rVV10": 0.066, "rev-vdW-DF2": 0.06, "PBEsol": 0.079, "HSE06": 0.044}, "adsorption energy": {"r²SCAN+rVV10": -0.72, "rev-vdW-DF2": -0.597, "PBEsol": -0.706, "HSE06+D3(BJ)": -0.755}}, "agreement_between_methods": ["The barrier for hopping spans 0.035 eV among these 4 methods, or 56% of their mean size.", "The adsorption energy spans 0.158 eV among these 4 methods, or 23% of their mean size.", "They agree on the sign of each energy that more than one of them gives."], "rates_per_second": {"about": "At 25, 100, 250 and 400 °C, for crossing one copy of that saddle from the site that its barrier counts from, by transition-state theory with no tunnelling or recrossing. Every method takes r²SCAN+rVV10's prefactors, which treat the adatom alone, on a held slab, as a quantum harmonic oscillator. The prefactors haven't been checked against measurements, and an error of 0.1 eV in a barrier changes a rate 49-fold at 25 °C and 5.6-fold at 400 °C.", "hopping, in the easiest direction": {"prefactor": "8.7e11, 8.7e11, 8.7e11, 8.7e11 (from vibrations of 1.0, 1.0 and 2.1 THz at the site, and 1.1 and 2.1 THz across the saddle)", "note": "The barrier is under 3 kT from 25 °C in r²SCAN+rVV10, rev-vdW-DF2 and HSE06, and from 100 °C in PBEsol. The motion is then no longer by separate hops, and the rate is only a scale.", "r²SCAN+rVV10": "6.7e10, 1.1e11, 2.0e11, 2.8e11", "rev-vdW-DF2": "8.4e10, 1.3e11, 2.3e11, 3.1e11", "PBEsol": "4.0e10, 7.4e10, 1.5e11, 2.2e11", "HSE06": "1.6e11, 2.2e11, 3.3e11, 4.1e11", "fastest_over_slowest": "3.9, 3, 2.2, 1.8"}}, "routes_in_r²SCAN+rVV10": {"barrier for hopping, in the easiest direction": "Routes of this height span the whole plane. On the corrected potential one of them has 2 moves, of 1.9 and 1.9 Å, and advances by (-3.3, 0.0) Å."}, "sites_and_saddles_in_r²SCAN+rVV10": {"lowest site": {"place": "a hexagon's centre", "nearest_neighbours_A": "2 Se at 2.87, 1 Se at 2.88", "height_over_the_clean_slab's_outermost_atom_A": 2.14, "most_displaced_atom_of_the_slab": "W, by 0.01 Å", "adatom's_Bader_charge_e": 0.13, "adatom's_Hirshfeld_moment_muB": 0.53, "cell's_moment_muB": 1.0, "highest_filled_and_lowest_empty_level_at_the_sampled_k_points_from_the_vacuum_eV": {"r²SCAN+rVV10": [-4.29, -3.79], "HSE06+D3(BJ)": [-4.21, -3.51]}, "atoms_around_the_adatom_A": "Ag 0.00 0.00 0.00; Se -1.67 -0.97 -2.13; Se 0.00 1.94 -2.13; Se 1.68 -0.97 -2.13; W -1.67 0.97 -3.78; W 0.00 -1.93 -3.78; W 1.67 0.97 -3.78"}, "saddle of the hop": {"energy_over_the_lowest_site_eV": 0.066, "place": "0.7 Å from the site above W", "nearest_neighbours_A": "1 Se at 2.79, 1 Se at 2.80", "height_over_the_clean_slab's_outermost_atom_A": 2.22, "most_displaced_atom_of_the_slab": "Se, by 0.01 Å", "adatom's_Bader_charge_e": 0.11, "adatom's_Hirshfeld_moment_muB": 0.59, "cell's_moment_muB": 1.0, "highest_filled_and_lowest_empty_level_at_the_sampled_k_points_from_the_vacuum_eV": {"r²SCAN+rVV10": [-4.34, -3.78], "HSE06+D3(BJ)": [-4.26, -3.49]}, "adatom's_rough_share_of_the_motion_along_the_path": 0.98, "atoms_around_the_adatom_A": "Ag 0.00 0.00 0.00; Se 0.63 -1.57 -2.22; Se -1.05 1.34 -2.22; Se 2.30 1.33 -2.21; Se -2.72 -1.56 -2.22; W 0.63 0.37 -3.87"}, "other site 1": {"energy_over_the_lowest_site_eV": 0.048, "place": "the site above W", "nearest_neighbours_A": "3 Se at 2.88, 1 W at 3.79", "height_over_the_clean_slab's_outermost_atom_A": 2.14, "most_displaced_atom_of_the_slab": "Se, by 0.01 Å", "adatom's_Bader_charge_e": 0.12, "adatom's_Hirshfeld_moment_muB": 0.57, "cell's_moment_muB": 1.0, "highest_filled_and_lowest_empty_level_at_the_sampled_k_points_from_the_vacuum_eV": {"r²SCAN+rVV10": [-4.32, -3.78]}, "atoms_around_the_adatom_A": "Ag 0.00 0.00 0.00; Se 0.00 -1.94 -2.13; Se -1.68 0.97 -2.13; Se 1.68 0.97 -2.13; W 0.00 0.00 -3.79; Se -3.35 -1.94 -2.14; Se 3.35 -1.94 -2.14; Se 0.00 3.87 -2.14"}}, "clean_surface": {"band_edges_on_a_Γ_centred_3x3_mesh_from_the_vacuum_eV": {"r²SCAN+rVV10": [-5.41, -3.9], "HSE06+D3(BJ)": [-5.54, -3.71]}, "the_same_at_the_k_points_of_the_adatom's_runs,_which_can_miss_the_edges": {"r²SCAN+rVV10": [-5.55, -3.66], "HSE06+D3(BJ)": [-5.73, -3.45]}}, "free_atom": {"moment_muB": {"r²SCAN+rVV10": 1.0, "rev-vdW-DF2": 1.0, "PBEsol": 1.0, "HSE06+D3(BJ)": 1.0}}, "run_times": ["r²SCAN+rVV10 scan of a sheet's lattice constant in the DFT code (3 atoms): 15 s on 8 vCPUs (AMD EPYC).", "r²SCAN+rVV10 relaxation of a clean slab (48 atoms): 191 s on 16 vCPUs (AMD EPYC).", "search for sites and paths on the learned potential PET-MAD-S v1.6.0 (49 atoms): 36 s on 8 vCPUs (Intel Xeon).", "r²SCAN+rVV10 single points that steer the search in the DFT code, 5 runs (49 atoms): 9 to 19 s each on one H100.", "search for sites and paths on the learned potential PET-OMat-S v1.0.0, corrected to the DFT points so far, 3 runs (49 atoms): 43 to 105 s each on 8 vCPUs (AMD EPYC, Intel Xeon).", "r²SCAN+rVV10 points that settle a minimum, and its search for lower states, in the DFT code, 2 runs (49 atoms): 25 to 31 s each on one H100.", "r²SCAN+rVV10 points that settle a saddle, and its search for lower states, in the DFT code (49 atoms): 29 s on one H100.", "r²SCAN+rVV10 single point of a clean slab, with the search for lower states, in the DFT code (48 atoms): 185 s on 16 vCPUs (AMD EPYC).", "r²SCAN+rVV10 states of a free atom in the DFT code (1 atoms): 28 s on 8 vCPUs (AMD EPYC).", "r²SCAN+rVV10 single point of a clean slab, for its band edges, in the DFT code (48 atoms): 9 s on one H200.", "r²SCAN+rVV10 single points for the adatom's vibrations in the DFT code, 2 runs (49 atoms): 20 to 21 s each on one H100.", "rev-vdW-DF2 scan of a sheet's lattice constant in the DFT code (3 atoms): 22 s on 8 vCPUs (AMD EPYC).", "rev-vdW-DF2 relaxation of a clean slab, 2 runs (48 atoms): 12 to 68 s each on 16 vCPUs (AMD EPYC).", "rev-vdW-DF2 single point of a clean slab, with the search for lower states, in the DFT code (48 atoms): 46 s on 16 vCPUs (AMD EPYC).", "rev-vdW-DF2 states of a free atom in the DFT code (1 atoms): 23 s on 8 vCPUs (AMD EPYC).", "rev-vdW-DF2 points that settle a minimum, and its search for lower states, in the DFT code, 2 runs (49 atoms): 24 to 26 s each on one H100.", "rev-vdW-DF2 points that settle a saddle, and its search for lower states, in the DFT code (49 atoms): 33 s on one H100.", "PBEsol scan of a sheet's lattice constant in the DFT code (3 atoms): 18 s on 8 vCPUs (AMD EPYC).", "PBEsol relaxation of a clean slab, 2 runs (48 atoms): 9 to 96 s each on 16 vCPUs (AMD EPYC).", "PBEsol single point of a clean slab, with the search for lower states, in the DFT code (48 atoms): 49 s on 16 vCPUs (AMD EPYC).", "PBEsol states of a free atom in the DFT code (1 atoms): 9 s on 8 vCPUs (AMD EPYC).", "PBEsol points that settle a minimum, and its search for lower states, in the DFT code, 2 runs (49 atoms): 24 s each on one H100.", "PBEsol points that settle a saddle, and its search for lower states, in the DFT code (49 atoms): 23 s on one H100.", "HSE06+D3(BJ) single point of a clean slab, with the search for lower states, in the DFT code (48 atoms): 47 s on one H200.", "HSE06+D3(BJ) states of a free atom in the DFT code (1 atoms): 20 s on 8 vCPUs (AMD EPYC).", "HSE06+D3(BJ) single point of a clean slab, for its band edges, in the DFT code (48 atoms): 10 s on one H200.", "HSE06+D3(BJ) single points, with the search for lower states, in the DFT code (49 atoms): 62 s on one H100."]}